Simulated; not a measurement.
{"formula": "Pb2Ni(PO4)2", "space_group": "P2_1/c", "property": "magnetic ordering temperature, exchange couplings and magnons", "method": {"name": "r²SCAN+U (U = 2.4 eV on Ni) fit to collinear orders' energies, with a classical Monte Carlo", "program": "The DFT code and UppASD 6.0.2", "known_error": "On oxides and fluorides with a U it was mostly too low, and came within a quarter of the measured ordering temperature for 7 of 9 in our first test but only 1 of 11 in a second, where it gave 0.1 to 2 times the measured one, and it was far too high for a ferromagnetic iodide."}, "notes": ["The couplings are from the energies of collinear orders, with the relaxed crystal held. 14 runs were made, in cells of up to 104 atoms. The k-meshes have 8 to 12 points.", "The magnons are from linear spin-wave theory without anisotropy.", "The Curie–Weiss temperature is much rougher than an ordering temperature, and can have the wrong sign where couplings compete.", "A coupling's neighbours are the number of such pairs that an atom of its first site has, on average.", "With the same couplings, quantum spins S would have mean-field and Curie–Weiss temperatures (S + 1)/S times as large as these classical ones.", "With a U the couplings and magnons may still be too strong. Classical spins order too low, which can hide that in the temperature.", "The values leave out spin–orbit coupling.", "The remaining notes are on the crystal's structure and ground state.", "In our tests on oxides of divalent Mn or Ni, the gap in r²SCAN with a U was mostly too narrow, by up to 1.8 eV.", "With spin–orbit coupling a gap in r²SCAN+U is usually too narrow, so it needn't be nearer the real one than the gap without.", "r²SCAN+U can choose the wrong magnetic order, or give one to a crystal that really has none."], "caution": "The crystal's structure or ground state is in some doubt; see the notes after the results.", "structure": {"cell": {"a": 5.295, "b": 15.493, "c": 8.464, "beta": 90.13}, "sites": [["Pb", "4e", 0.2357, 0.2366, 0.3183], ["Pb", "4e", 0.2503, 0.0074, 0.6764], ["Ni", "4e", 0.2846, 0.6353, 0.5202], ["P", "4e", 0.2409, 0.6653, 0.9051], ["P", "4e", 0.2564, 0.074, 0.0766], ["O", "4e", 0.0076, 0.1537, 0.5011], ["O", "4e", 0.0406, 0.1379, 0.1173], ["O", "4e", 0.1664, 0.6821, 0.7309], ["O", "4e", 0.1788, 0.5183, 0.6031], ["O", "4e", 0.3487, 0.0962, 0.9063], ["O", "4e", 0.4009, 0.7417, 0.9655], ["O", "4e", 0.3956, 0.5812, 0.925], ["O", "4e", 0.4897, 0.0968, 0.1831]], "relaxed_in": "r²SCAN+U (U = 2.4 eV on Ni)", "starting_structure": "a measured one from the Crystallography Open Database"}, "values": {"neel_temperature_K": 2.1, "mean_field_temperature_K": 4.3, "curie_weiss_temperature_K": -4.1, "model_keeps_the_order": true, "magnon_bandwidth_meV": 1.3, "fastest_magnon_speed_km_per_s": 0.72, "slowest_magnon_speed_km_per_s": 0.21, "mean_spins_with_what_they_induce_μB": {"Ni": 2.0}, "chief_couplings": [{"pair": "Ni–Ni", "distance_Å": 4.78, "neighbours": 1, "spins": "opposed", "J_meV": -0.26}, {"pair": "Ni–Ni", "distance_Å": 5.17, "neighbours": 1, "spins": "parallel", "J_meV": -0.07}, {"pair": "Ni–Ni", "distance_Å": 5.3, "neighbours": 2, "spins": "opposed", "J_meV": -0.42}, {"pair": "Ni–Ni", "distance_Å": 5.53, "neighbours": 2, "spins": "parallel", "J_meV": 0.05}]}, "ground_state": {"method": "r²SCAN+U", "program": "dft", "energy_above_hull_meV_per_atom": 0, "magnetic_order": "antiferromagnetic"}, "notes_on_the_results": {"notes": ["They are fitted to E = −Σ J e·e over pairs of unit vectors, so a positive J favours parallel spins. There are 7 couplings, out to 9.0 Å, which take in those of longer bonds. Of the couplings, 3 are too small to tell from none, and taken as none. The fit has no separate term for 2 bonds within that reach, the shortest at 7.66 Å, so their couplings are either missing or taken in by others. The fit misses the energies by 0.01 meV per spin, where those energies span 1.2 meV per spin.", "All of one atom's couplings add up to: Ni +1.12 meV. In such a sum each counts as positive where it favours this order. In the model, parallel spins lie 1.1 meV per spin above this order, with the structure held.", "In the model this order is stable against every small turn, so no spiral, canting or other order lies lower.", "The remaining notes are on the crystal's structure and ground state.", "The ground state's band edges weren't searched for again with spin–orbit coupling, so its gap with that may be too wide."]}, "run_times": {"this_property": ["r²SCAN+U single point, 14 runs (spin-polarised): from 16 s (52 atoms, 12 k-points) to 55 s (104 atoms, 12 k-points) on 16 vCPUs (AMD EPYC), summing to 8.1 min.", "UppASD, classical Heisenberg Monte Carlo temperature scan with the model's ground state and spin waves (8 spins and 24 couplings per cell, supercells of some thousands of spins): 20 s on 16 vCPUs (AMD EPYC).", "Together these used 2.2 vCPU-hours."]}}